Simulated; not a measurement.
{"formula": "Na2AgRuF8", "space_group": "Cmmm", "property": "magnetic ground state among collinear orders", "method": {"name": "r²SCAN", "program": "dft", "known_error": "On insulators without a U in our tests, it told rightly whether a magnet has a net moment or is an antiferromagnet in 124 of 135, missed measured ordered moments by 0.4 μB on average, and gave an order to 9 of 22 that really have none. Its competing phases and elements may have used any of our builds. Put on one zero, their energies agreed within 0.13 meV per atom in nine of ten, but about one magnetic run in fifty ended in another state."}, "notes": ["The moments are spins alone, and a site's is that within a sphere whose radius is about 0.4 of its atom's shortest bond. That holds only a third to three quarters of a 4d or 5d ion's spin.", "A label such as F1 counts that element's sites, in the structure's order."], "caution": "Some of these results are doubtful; see the notes after them.", "structure": {"cell": {"a": 6.838, "b": 7.078, "c": 7.069}, "sites": [["Na", "4k", 0, 0, 0.2427], ["Ag", "2b", 0.5, 0, 0], ["Ru", "2c", 0.5, 0, 0.5], ["F", "4g", 0.2037, 0, 0], ["F", "4h", 0.2243, 0, 0.5], ["F", "8n", 0, 0.318, 0.2987]], "relaxed_in": "r²SCAN", "starting_structure": "a calculated one from the Alexandria database"}, "values": {"magnetic_order": "antiferromagnetic", "kind_of_order_is_decided_in_this_method": true, "net_moment_μB_per_formula_unit": 0.0, "site_moments_μB": {"Ag": [0.41, -0.41], "Ru": [1.29, -1.29], "F1": [0.09, -0.09], "F2": [0.1, -0.1], "F3": [0.08, -0.08]}, "list_of_orders": [{"order": "the ground state's order (spins opposed in none of the Ag–Ru pairs at 3.53 Å and half of the Ag–Ag pairs at 4.92 Å)", "energy_meV_per_magnetic_atom": -2.2}, {"order": "spins opposed in none of the Ag–Ru pairs at 3.53 Å and all of the Ag–Ag pairs at 4.92 Å", "energy_meV_per_magnetic_atom": -0.6}, {"order": "parallel spins", "energy_meV_per_magnetic_atom": 0}]}, "ground_state": {"method": "r²SCAN", "program": "dft", "energy_above_hull_meV_per_atom": 14}, "notes_on_the_results": {"notes": ["By their coarse meshes of k-points, the list's energies can be several meV off.", "Spins are parallel out to 3.53 Å, and opposed in half of the Ag–Ag pairs at 4.92 Å and in half of the Ru–Ru pairs at 4.92 Å. The spins form alternating (110) layers, 4.9 Å apart.", "This is the lowest state found from ten collinear starts. The list's distances and energies, per Ag or Ru atom, are from rougher runs with fewer k-points, on the structure relaxed from parallel spins. With the full k-points, and relaxed only where that promised a gain, this state lies 2.1 meV per Ag or Ru atom below parallel spins. Relaxing this order promised next to no gain, so its structure is the one to which the parallel start relaxed. The list leaves out further states, from +15.8 up.", "Without a U, the gap in r²SCAN of a compound with moments on an open d shell can be several times too narrow.", "The ground state leaves out spin–orbit coupling, which is strong on Ru, and can change or remove the moments, and with them the order and any gap."]}}